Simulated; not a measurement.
{"formula": "Lu2CuB4O10", "space_group": "P2_1/c", "property": "magnetic ordering temperature, exchange couplings and magnons", "method": {"name": "r²SCAN+U (U = 3 eV on Cu) fit to collinear orders' energies, with a classical Monte Carlo", "program": "The DFT code and UppASD 6.0.2", "known_error": "Our tests had too few crystals with such spins to give its error."}, "notes": ["These values belong to the calculated collinear order, which may well not be the real one, and another order would have others.", "The couplings are from the energies of collinear orders, with the relaxed crystal held. 13 runs were made, in cells of up to 68 atoms. The k-meshes have 16 to 36 points.", "Without a U, this fit gave KCuF₃ five times its measured temperature, so with spins on Cu its temperatures may be far too high.", "The model leaves out anisotropy, which can hold a collinear order against a small gain.", "The Curie–Weiss temperature is much rougher than an ordering temperature, and can have the wrong sign where couplings compete.", "A coupling's neighbours are the number of such pairs that an atom of its first site has, on average.", "With the same couplings, quantum spins S would have mean-field and Curie–Weiss temperatures (S + 1)/S times as large as these classical ones.", "With a U the couplings and magnons may still be too strong. Classical spins order too low, which can hide that in the temperature.", "The remaining notes are on the crystal's structure and ground state.", "In our tests on ten oxides and oxychlorides of divalent Cu, the gap in r²SCAN with a U missed measured ones by 0.4 eV on average, and was from 1.0 too narrow to 0.4 too wide.", "r²SCAN+U can choose the wrong magnetic order, or give one to a crystal that really has none."], "caution": "Some of these results are doubtful; see the notes after them.", "structure": {"cell": {"a": 4.52, "b": 7.176, "c": 9.256, "beta": 89.82}, "sites": [["Lu", "4e", 0.0023, 0.1025, 0.3354], ["Cu", "2a", 0, 0, 0], ["B", "4e", 0.4641, 0.7311, 0.9196], ["B", "4e", 0.469, 0.097, 0.8368], ["O", "4e", 0.2145, 0.5902, 0.6663], ["O", "4e", 0.2328, 0.6087, 0.96], ["O", "4e", 0.3218, 0.5903, 0.3604], ["O", "4e", 0.3361, 0.1643, 0.6987], ["O", "4e", 0.3517, 0.2199, 0.9526]], "relaxed_in": "r²SCAN+U (U = 3 eV on Cu)", "starting_structure": "a measured one from the Crystallography Open Database"}, "values": {"curie_temperature_K": null, "mean_field_temperature_K": null, "curie_weiss_temperature_K": 0.8, "model_keeps_the_order": false, "magnon_bandwidth_meV": null, "mean_spins_with_what_they_induce_μB": {"Cu": 1.0}, "chief_couplings": [{"pair": "Cu–Cu", "distance_Å": 4.52, "neighbours": 2, "J_meV": 0.11}, {"pair": "Cu–Cu", "distance_Å": 5.86, "neighbours": 4, "J_meV": 0.0}, {"pair": "Cu–Cu", "distance_Å": 7.39, "neighbours": 4, "J_meV": 0.0}]}, "ground_state": {"method": "r²SCAN+U", "program": "dft", "energy_above_hull_meV_per_atom": 0, "magnetic_order": "ferromagnetic", "kind_of_order_is_decided_in_this_method": false}, "notes_on_the_results": {"notes": ["They are fitted to E = −Σ J e·e over pairs of unit vectors, so a positive J favours parallel spins. There are 5 couplings, out to 8.5 Å, which take in those of longer bonds. Of the couplings, 2 are too small to tell from none, and taken as none. The fit has no separate term for 2 bonds within that reach, the shortest at 7.41 Å, so their couplings are either missing or taken in by others. The fit misses the energies by 0.00 meV per spin, where those energies span 0.23 meV per spin.", "All of one atom's couplings add up to: Cu +0.21 meV.", "Cooled in UppASD, the model ends in another collinear order, 0.02 meV per spin below this order. That gain is 14.8% of the cooled state's energy. In that state the Cu–Cu pairs at 5.86 Å that are parallel in this order have a mean cosine of −1.00, and the Cu–Cu pairs at 7.39 Å that are parallel in this order have a mean cosine of −1.00.", "In a classical Monte Carlo (UppASD) the cooled state orders at 0.33 K, against 0.94 K in mean field. Since that state isn't the collinear order that was calculated, neither of its temperatures is given as a value.", "The remaining notes are on the crystal's structure and ground state.", "The magnetic order is undecided, since the lowest states are too close to rank with confidence."]}, "run_times": {"this_property": ["r²SCAN+U single point, 13 runs (spin-polarised): from 13 s (34 atoms, 36 k-points) to 38 s (68 atoms, 16 k-points) on 16 vCPUs (AMD EPYC), summing to 5.6 min.", "UppASD, classical Heisenberg Monte Carlo temperature scan with the model's ground state (2 spins and 10 couplings per cell, supercells of some thousands of spins): 47 s on 16 vCPUs (AMD EPYC).", "Together these used 1.7 vCPU-hours."]}}